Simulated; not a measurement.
{"formula": "Ti6Mn5Pt", "space_group": "Immm", "property": "relaxed structure and formation energy", "method": {"name": "r²SCAN", "program": "dft", "known_error": "On magnetic metals in our tests, it missed measured formation enthalpies by 0.08 eV per atom and volumes by 2% on average. Its competing phases and elements may have used any of our builds. Put on one zero, their energies agreed within 0.13 meV per atom in nine of ten, but about one magnetic run in fifty ended in another state."}, "notes": ["A learned potential took the relaxation's first steps, and DFT finished it. No distortion of lower symmetry was looked for, except any that an order of spins or orbitals brings, so the crystal may be unstable against one.", "In our tests the cohesive energies of 22 transition metals missed by 0.4 eV per atom on average, and a compound carries its elements' errors in proportion.", "The states at the Fermi level are averaged over about 0.1 eV.", "A label such as Ti1 counts that element's sites, in the structure's order.", "The formation energy is relative to ω-Ti (lower in r²SCAN than its usual form), antiferromagnetic δ-Mn (lower in r²SCAN than its usual form) and fcc Pt.", "Our list of phases has no other structure of this formula, so none was compared.", "r²SCAN can give a metal moments that are too large, or that the real one lacks, and can choose the wrong order."], "caution": "Some of these results are doubtful; see the notes after them.", "values": {"formation_energy_eV_per_atom": -0.308, "energy_above_hull_meV_per_atom": 11, "cohesive_energy_eV_per_atom": 4.47, "band_gap_eV": 0.0, "states_at_fermi_level_per_eV_per_atom": 0.58, "unenhanced_sommerfeld_coefficient_mJ_per_K2_per_mol_of_atoms": 1.37, "density_g_per_cm3": 7.62, "volume_Å3_per_atom": 13.75, "magnetic_order": "ferrimagnetic", "kind_of_order_is_decided_in_this_method": false, "net_moment_μB_per_formula_unit": 2.45, "formation_energy_with_spin_orbit_eV_per_atom": -0.31, "band_gap_with_spin_orbit_eV": 0.0, "states_at_fermi_level_with_spin_orbit_per_eV_per_atom": 0.59, "dimensions_of_bonding": 3, "is_polar": false, "nearest_neighbours_Å": {"Ti–Mn": 2.53, "Ti–Pt": 2.67}, "neighbours": {"Ti1": "6 Mn (2 at 2.56, 2 at 2.59 and 2 at 2.65 Å), 2 Pt at 2.67 Å and 6 Ti (1 at 2.89, 4 at 3.06 and 1 at 3.15 Å)", "Ti2": "7 Mn at 2.53 to 2.65 Å, 1 Pt at 2.67 Å and 6 Ti at 2.94 to 3.10 Å", "Mn1": "8 Ti (4 at 2.59 and 4 at 2.63 Å), 4 Mn at 3.01 Å and 2 Pt at 3.02 Å", "Mn2": "8 Ti (2 at 2.56, 2 at 2.58 and 4 at 2.61 Å) and 6 Mn (4 at 3.01 and 2 at 3.02 Å)", "Mn3": "8 Ti (2 at 2.53 and 6 at 2.65 Å), 4 Mn (2 at 3.01 and 2 at 3.02 Å) and 2 Pt at 3.02 Å", "Pt": "8 Ti at 2.67 Å and 6 Mn at 3.02 Å"}, "lowest_mixture_of_other_formulas": [{"formula": "TiMn2", "space_group": "P6_3/mmc", "share_of_atoms": 0.5, "formation_energy_eV_per_atom": -0.134, "structure_is_from": "the Materials Project"}, {"formula": "Ti3Pt", "space_group": "Pm-3n", "share_of_atoms": 0.333, "formation_energy_eV_per_atom": -0.694, "structure_is_from": "the Materials Project"}, {"formula": "TiMn", "space_group": "Pm-3m", "share_of_atoms": 0.167, "formation_energy_eV_per_atom": -0.124, "structure_is_by_analogy": true}], "energy_above_that_mixture_meV_per_atom": 11}, "structure": {"cell": {"a": 4.298, "b": 6.046, "c": 12.695}, "sites": [["Ti", "4g", 0, 0.2391, 0], ["Ti", "8l", 0, 0.2561, 0.3289], ["Mn", "2b", 0, 0.5, 0.5], ["Mn", "4i", 0, 0, 0.1663], ["Mn", "4j", 0.5, 0, 0.3326], ["Pt", "2c", 0.5, 0.5, 0]], "relaxed_in": "r²SCAN", "before_relaxation": {"source": "a guess, made by putting other elements into another crystal's structure, and relaxing or resizing it with learned potentials", "space_group": "Immm", "cell": {"a": 4.276, "b": 6.029, "c": 12.7}, "sites": [["Ti", "4g", 0, 0.2371, 0], ["Ti", "8l", 0, 0.2565, 0.3287], ["Mn", "2b", 0, 0.5, 0.5], ["Mn", "4i", 0, 0, 0.166], ["Mn", "4j", 0.5, 0, 0.3339], ["Pt", "2c", 0.5, 0.5, 0]]}}, "notes_on_the_results": {"notes": ["The values with spin–orbit coupling rest on a further run, with no atom moved and the spins started along c. All the others leave it out. The coupling's change in the states at the Fermi level is only rough, above all near a band's edge, since its tetrahedra aren't corrected for the bands' curvature.", "The hull is built from a list of measured and predicted phases of these elements, in the same method. Most of those were relaxed by a learned potential and then loosely by DFT, which in a few left the potential's cell as it was. Where a further search of such a phase's structure and magnetic order ended lower and lowers the hull, that result counts.", "The relaxed crystal is itself among the listed phases, one built by analogy with a form of Ti₆PtGa₅.", "The magnetic order is undecided, since the lowest states are too close to rank with confidence."]}, "run_times": {"relaxation_and_ground_state": ["The learned potential PET-OMat, first guess at the structure, which DFT may not use (12 atoms): 8 s on 4 vCPUs (AMD EPYC).", "r²SCAN single point, 2 runs (12 atoms, spin-polarised): 79 s (72 k-points) and 1.9 min (200 k-points, light settings) on 4 vCPUs (Intel Xeon).", "r²SCAN relaxation, 3 runs (12 atoms, spin-polarised): from 12 s (243 k-points, 6 steps) to 3.0 min (192 k-points, 18 steps) on 16 vCPUs, summing to 4.1 min.", "r²SCAN single point, 43 runs (12 atoms, light settings): from 17 s (192 k-points) to 87 s (192 k-points, spin-polarised) on 4 vCPUs (Intel Xeon), summing to 38 min.", "r²SCAN single point, 48 runs (spin-polarised): from 11 s (12 atoms, 192 k-points, light settings) to 72 s (24 atoms, 96 k-points, light settings) on 16 vCPUs, summing to 20 min.", "r²SCAN single point with band energies (12 atoms, 540 k-points, bands at 210 k-points, spin-polarised): 20 s on 16 vCPUs (AMD EPYC).", "r²SCAN single point with density of states (12 atoms, 135 k-points, 1,080-point k-mesh for the density of states, spin-polarised): 12 s on 16 vCPUs (AMD EPYC).", "r²SCAN+SOC single point with density of states (12 atoms, 135 k-points, 1,080-point k-mesh for the density of states): 47 s on 16 vCPUs (AMD EPYC).", "Together these used 9.6 vCPU-hours."]}}